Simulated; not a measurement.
{"formula": "Sr2Mg12Al7", "space_group": "P-3", "property": "relaxed structure and formation energy", "method": {"name": "r²SCAN", "program": "dft", "known_error": "On alloys and other crystals with few anions or none in our tests, it missed measured formation enthalpies by 0.05 eV per atom and volumes by 1.5% on average. Its competing phases and elements may have used any of our builds. Put on one zero, their energies agreed within 0.13 meV per atom in nine of ten, but about one magnetic run in fifty ended in another state."}, "notes": ["The hull is built from a list of measured and predicted phases of these elements, in the same method. Most of those were relaxed by a learned potential and then loosely by DFT, which in a few left the potential's cell as it was.", "The states at the Fermi level are averaged over about 0.1 eV.", "A label such as Mg1 counts that element's sites, in the structure's order.", "The formation energy is relative to fcc Sr (ferromagnetic in r²SCAN, unlike the real metal; the moments lower that metal by about 8 meV per Sr atom), hcp Mg and fcc Al.", "Our list of phases has no other structure of this formula, so none was compared."], "caution": "Some of these results are doubtful; see the notes after them.", "values": {"formation_energy_eV_per_atom": -0.021, "energy_above_hull_meV_per_atom": 97, "cohesive_energy_eV_per_atom": 2.37, "band_gap_eV": 0.0, "states_at_fermi_level_per_eV_per_atom": 0.36, "unenhanced_sommerfeld_coefficient_mJ_per_K2_per_mol_of_atoms": 0.86, "density_g_per_cm3": 2.3, "volume_Å3_per_atom": 22.5, "magnetic_order": "none", "dimensions_of_bonding": 3, "is_polar": false, "nearest_neighbours_Å": {"Mg–Al": 2.87, "Sr–Al": 3.35}, "neighbours": {"Sr": "6 Al (3 at 3.35 and 3 at 3.36 Å), 2 Sr at 3.41 Å and 6 Mg (3 at 3.52 and 3 at 3.54 Å)", "Mg1": "4 Al at 2.88 to 3.02 Å, 6 Mg at 3.14 to 3.41 Å and 2 Sr at 3.52 and 3.54 Å [anticuboctahedron]", "Mg2": "4 Al at 2.87 to 2.99 Å and 8 Mg at 3.14 to 3.41 Å", "Al1": "6 Mg at 2.87 Å", "Al2": "7 Mg at 2.88 to 3.02 Å and 2 Sr at 3.35 and 3.36 Å"}, "shortest_distances_of_other_pairs_Å": {"Al–Al": 3.41}, "lowest_mixture_of_other_formulas": [{"formula": "Mg", "share_of_atoms": 0.524}, {"formula": "Sr2MgAl7", "space_group": "P-4m2", "share_of_atoms": 0.476, "formation_energy_eV_per_atom": -0.247, "structure_is_from": "OQMD"}], "energy_above_that_mixture_meV_per_atom": 97}, "structure": {"cell": {"a": 12.646, "c": 3.412}, "sites": [["Sr", "2d", "1/3", "2/3", 0.2454], ["Mg", "6g", 0.0693, 0.4489, 0.7497], ["Mg", "6g", 0.0816, 0.2454, 0.2561], ["Al", "1a", 0, 0, 0], ["Al", "6g", 0.1312, 0.7126, 0.7464]], "relaxed_in": "r²SCAN", "before_relaxation": {"source": "a calculated one from the Alexandria database", "space_group": "P-3", "cell": {"a": 11.802, "c": 4.175}, "sites": [["Sr", "2d", "1/3", "2/3", 0.2459], ["Mg", "6g", 0.0538, 0.4354, 0.7493], ["Mg", "6g", 0.1056, 0.2584, 0.2538], ["Al", "1a", 0, 0, 0], ["Al", "6g", 0.1283, 0.7111, 0.7483]]}}, "notes_on_the_results": {"notes": ["DFT reaches this structure both by itself and after a learned potential has taken the relaxation's first steps. No distortion of lower symmetry was looked for, except any that an order of spins or orbitals brings, so the crystal may be unstable against one.", "The crystal's relaxation moved far from the starting structure.", "No moments survive from a start with parallel spins."]}, "run_times": {"relaxation_and_ground_state": ["The learned potential PET-MAD, first guess at the structure, which DFT may not use (21 atoms): 18 s on 4 vCPUs (AMD EPYC).", "r²SCAN single point, 3 runs (21 atoms): from 14 s (72 k-points, light settings) to 47 s (28 k-points, spin-polarised) on 4 vCPUs (Intel Xeon), summing to 1.8 min.", "r²SCAN single point, 2 runs (21 atoms): 12 s (72 k-points, spin-polarised, light settings) and 19 s (240 k-points) on 16 vCPUs (Intel Xeon).", "r²SCAN relaxation, 5 runs (21 atoms): from 5 s (36 k-points, 2 steps) to 29 s (90 k-points, 6 steps) on 16 vCPUs, summing to 79 s.", "r²SCAN single point with band energies (21 atoms, 144 k-points, bands at 100 k-points): 28 s on 16 vCPUs (Intel Xeon).", "Together these used 45 vCPU-minutes."]}}